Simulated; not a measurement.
{"formula": "K(H2)(SH)", "space_group": "Pmc2_1", "property": "orbital make-up of the electronic states", "method": {"name": "r²SCAN+rVV10, with Löwdin's projections of the states", "program": "our DFT code", "known_error": "In our tests on 61 crystals, our DFT code and VASP agreed within 0.05 eV on a centre and 1 point on a share nine times in ten, but another choice of orbitals often changes a share by 10 to 60% of itself, and typically moves a centre by 0.1 eV, or by 0.3 for an early metal's d and 0.7 for a metal's p."}, "notes": ["Our DFT code projects the states on free atoms' orbitals, made orthogonal by Löwdin's method, and our own script averages over energy, so counts and shares are approximate.", "A shell's centre is the mean energy of the middle 80% of its filled states, over all its element's atoms, and its marks are the means around their 10% and 90% points. Its count includes its share of the bonds, so a formally empty shell has one too.", "Energies are from the valence-band top, and states are counted down to −12 eV, or −17 for K 3p and S 3p. A shell may have gaps between its marks, so its centre is a mean and needn't be a level. Weight in a distant band can pull a mark far out, and the centre too.", "The shares of the highest filled and the lowest empty state are means over any states that are degenerate with them. Those within 0.3 eV can differ, since a flatter band nearby can outweigh that state.", "The remaining notes are on the crystal's structure and ground state.", "The gap in r²SCAN+rVV10 is typically 20 to 30% too narrow, by our tests."], "caution": "Some of these results are doubtful; see the notes after them.", "structure": {"cell": {"a": 4.407, "b": 9.395, "c": 4.668}, "sites": [["K", "2a", 0, 0.1758, 0], ["H", "2b", 0.5, 0.0398, 0.3588], ["H", "2b", 0.5, 0.3898, 0.0761], ["H", "2b", 0.5, 0.4367, 0.9464], ["S", "2b", 0.5, 0.166, 0.5]], "relaxed_in": "r²SCAN+rVV10", "starting_structure": "a calculated one from the Alexandria database"}, "values": {"filled_shells": {"K 3p": {"electrons_per_atom": 6.0, "centre_eV": -13.09, "lower_mark_eV": -13.3, "upper_mark_eV": -12.8}, "H 1s": {"electrons_per_atom": 0.9, "centre_eV": -6.01, "lower_mark_eV": -9.3, "upper_mark_eV": -4.1}, "S 3p": {"electrons_per_atom": 5.0, "centre_eV": -1.32, "lower_mark_eV": -4.2, "upper_mark_eV": -0.4}}, "shares_within_0.3_eV_of_the_valence_band_top_percent": {"S 3p": 98, "the rest": 2}, "shares_within_0.3_eV_of_the_conduction_band_bottom_percent": {"S 3p": 3, "H 1s": 1, "the rest": 96}, "shares_of_the_highest_filled_state_percent": {"S 3p": 99, "the rest": 1}, "shares_of_the_lowest_empty_state_percent": {"S 3p": 4, "the rest": 96}}, "ground_state": {"method": "r²SCAN+rVV10", "program": "our DFT code", "energy_above_hull_meV_per_atom": 43, "magnetic_order": "none"}, "notes_on_the_results": {"notes": ["The highest energy at which K 3p holds most of the states is −12.93 eV, and the next band begins 0.55 eV above that.", "The rest of the states lies in shells that aren't named, such as most elements' outer s, or in no orbital, as between the atoms. At the conduction-band bottom it is so large that the named shells are a poor description. Most metals' empty p shells aren't projected on, so their neighbours' counts and shares take in part of that weight."]}, "run_times": {"this_property": ["Our DFT code, r²SCAN+rVV10 single point with density of states (10 atoms, 108 k-points, 936-point k-mesh for the density of states): 14 s on 16 vCPUs (Intel Xeon)."]}}